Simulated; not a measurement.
{"property": "the formation energy of a kink in a step, from a kinked vicinal face", "crystal": "fcc Ag", "terrace": "(100)", "step": "the step along [011]", "kinked_faces": "(29 -5 3)", "series": ["Kinks in the step along [011] on Ag(100), by the kinks' spacing", "Kinks every 4 periods in the step along [011] between the (100) terraces of fcc crystals, by the crystal"], "method": "Plane-wave PAW DFT in VASP 6.6.1, in r²SCAN+rVV10, PBEsol, RPBE and LDA, with the dataset Ag (made for PBE), a cutoff of 400 eV and 0.3 eV of first-order Methfessel–Paxton smearing, from which the energies are extrapolated to none. In rVV10, b is 11.95. PBEsol relaxed the atoms, keeping their symmetry, until no force passed 0.009 eV/Å, with rough real-space projectors and at least 8 k-points in the whole zone. Each method's energy is a single point on that structure, stretched to the method's own bulk lattice, on at least 34 k-points in PBEsol and as dense a mesh in the others. Each slab's energy includes a small correction for the truncation of its Ewald sum. The runs have no spin. There is no spin–orbit, zero-point or thermal term. No reconstruction was tried, though some real faces and edges have one.", "definitions": "At a kink a step moves sideways by one row of atoms. Its energy is that of a vicinal face with regularly kinked steps, less that of its terraces, from flat slabs, and less that of the same length of straight step, from a vicinal face with nearly the same terraces' width and thickness. It includes the kinks' interaction at this spacing. The distance between thermal kinks is an estimate for independent single kinks with no vibrational entropy: a × (1 + exp(ε/kT)/2), where a is the spacing of the edge's atoms and ε is the kink's energy. Each slab was cut from the bulk crystal with a centre of inversion, so that its two faces are alike, and no atom is held. Lengths are in Å, and atoms are listed from the outermost in. Neighbours are those within 3.44 Å as cut. An atom's move and the mean change in its distances to them are from the slab as cut. Its d centre is the mean energy of its filled d states, relative to the Fermi level.", "kink_energy_meV": {"r²SCAN+rVV10": 108, "PBEsol": 109, "RPBE": 95, "LDA": 112}, "changes_in_PBEsol's_kink_energy_in_numerical_checks": {"slabs about 9.5 Å thick in place of 12.5": "+27 meV (25%)", "a k-mesh about 1.25 times as coarse each way": "+23 meV (21%)", "slabs about 18 Å thick in place of 12.5": "+21 meV (19%)", "a k-mesh about 1.54 times as dense each way": "+2 meV (1%)"}, "mean_distance_between_thermal_kinks_nm": {"25 °C": {"r²SCAN+rVV10": 9.8, "PBEsol": 10.0, "RPBE": 6.1, "LDA": 11.0}, "200 °C": {"r²SCAN+rVV10": 2.3, "PBEsol": 2.4, "RPBE": 1.8, "LDA": 2.5}, "400 °C": {"r²SCAN+rVV10": 1.2, "PBEsol": 1.2, "RPBE": 1.0, "LDA": 1.3}}, "straight_step's_energy_at_this_thickness_meV_per_period": {"r²SCAN+rVV10": 149, "PBEsol": 134, "RPBE": 75, "LDA": 149}, "in_PBEsol": {"kinked_slabs": [{"kinks'_spacing_ang": 11.5, "terraces'_mean_width_ang": 10.4, "missing_neighbours_per_kink_beyond_the_straight_step's": 1.0, "fall_in_the_kink's_energy_by_relaxation_meV": 29, "face": "(29 -5 3)", "atoms": {"Ag": 89}, "thickness_in_the_terrace's_layers": 6.1, "cell_ang": [[11.823, 0.0, 0.0], [1.043, 10.286, 0.0], [0.0, 0.0, 24.1]], "upper_face's_atoms_that_lack_neighbours": ["Ag at 5.60 9.37 17.93; 6 neighbours; moved by +0.04 -0.06 -0.15; bonds -2.6%; d centre -3.99 eV", "Ag at 8.35 8.69 17.81; 7 neighbours; moved by +0.00 -0.05 -0.13; bonds -1.9%; d centre -4.05 eV", "Ag at 11.11 8.01 17.69; 7 neighbours; moved by -0.02 -0.06 -0.12; bonds -1.7%; d centre -4.04 eV", "Ag at 2.07 7.34 17.57; 7 neighbours; moved by -0.02 -0.05 -0.10; bonds -1.5%; d centre -4.02 eV", "Ag at 4.86 6.69 17.46; 8 neighbours; moved by -0.01 -0.01 -0.07; bonds -0.9%; d centre -4.09 eV", "Ag at 7.64 6.00 17.34; 8 neighbours; moved by -0.01 -0.02 -0.06; bonds -0.7%; d centre -4.07 eV", "Ag at 10.43 5.32 17.21; 8 neighbours; moved by +0.00 -0.02 -0.05; bonds -0.8%; d centre -4.07 eV", "Ag at 1.39 4.64 17.08; 8 neighbours; moved by +0.00 -0.02 -0.05; bonds -0.8%; d centre -4.06 eV", "Ag at 4.17 3.97 16.96; 8 neighbours; moved by +0.00 +0.00 -0.03; bonds -0.7%; d centre -4.05 eV", "Ag at 6.96 3.30 16.83; 8 neighbours; moved by +0.00 +0.01 -0.02; bonds -0.8%; d centre -4.05 eV", "Ag at 9.74 2.62 16.69; 8 neighbours; moved by +0.00 +0.01 -0.02; bonds -0.8%; d centre -4.05 eV", "Ag at 0.69 1.94 16.55; 8 neighbours; moved by +0.00 +0.02 -0.02; bonds -0.9%; d centre -4.05 eV", "Ag at 3.47 1.26 16.47; 9 neighbours; moved by -0.01 +0.01 +0.04; bonds -0.2%; d centre -4.11 eV", "Ag at 6.27 0.61 16.36; 10 neighbours; moved by +0.01 +0.04 +0.06; bonds +0.0%; d centre -4.19 eV", "Ag at 10.09 10.21 16.23; 10 neighbours; moved by +0.01 +0.04 +0.06; bonds +0.0%; d centre -4.19 eV", "Ag at 1.03 9.53 16.09; 10 neighbours; moved by -0.01 +0.04 +0.07; bonds -0.1%; d centre -4.18 eV", "Ag at 3.77 8.84 15.93; 11 neighbours; moved by -0.06 +0.04 +0.04; bonds -0.3%; d centre -4.30 eV"]}], "straight_slab": {"terraces'_width_ang": 10.0, "face": "(7 -1 1)", "atoms": {"Ag": 22}, "thickness_in_the_terrace's_layers": 6.3, "cell_ang": [[2.868, 0.0, 0.0], [1.434, 10.239, 0.0], [0.0, 0.0, 23.9]], "upper_face's_atoms_that_lack_neighbours": ["Ag at 2.87 8.98 17.79; 7 neighbours; moved by +0.00 -0.06 -0.12; bonds -1.5%; d centre -4.04 eV", "Ag at 2.87 6.21 17.28; 8 neighbours; moved by +0.00 -0.01 -0.07; bonds -0.8%; d centre -4.08 eV", "Ag at 2.87 3.44 16.71; 8 neighbours; moved by +0.00 +0.03 -0.06; bonds -0.9%; d centre -4.07 eV", "Ag at 2.87 0.63 16.24; 10 neighbours; moved by +0.00 +0.03 +0.03; bonds +0.0%; d centre -4.19 eV"]}}, "bulk_lattices_ang": {"r²SCAN+rVV10": {"a": 4.089}, "PBEsol": {"a": 4.055}, "RPBE": {"a": 4.209}, "LDA": {"a": 4.002}}, "doubts": ["Some of these results are doubtful; see the notes after them."], "notes_on_the_results": {"doubts": ["A numerical check moves PBEsol's 109 meV by 21 meV, so the values may be off by about as much."]}, "run_times": ["r²SCAN+rVV10 fit of a bulk lattice, in VASP (1 atoms): 97 s on 16 vCPUs (Intel Xeon).", "PBEsol fit of a bulk lattice, in VASP (1 atoms): 34 s on 16 vCPUs (AMD EPYC).", "RPBE fit of a bulk lattice, in VASP (1 atoms): 71 s on 16 vCPUs (AMD EPYC).", "LDA fit of a bulk lattice, in VASP (1 atoms): 37 s on 16 vCPUs (AMD EPYC).", "PBEsol relaxation of a slab, in VASP, 12 runs (4 to 22 atoms): 73 to 532 s each on 16 vCPUs (AMD EPYC, Intel Xeon).", "r²SCAN+rVV10 single point of a slab, in VASP, 11 runs (4 to 22 atoms): 246 to 1,117 s each on 16 vCPUs (AMD EPYC, Intel Xeon).", "PBEsol relaxation of a slab, in VASP, 4 runs (31 to 129 atoms): 420 to 4,575 s each on 32 vCPUs (AMD EPYC).", "r²SCAN+rVV10 single point of a slab, in VASP (89 atoms): 10,472 s on 32 vCPUs (AMD EPYC).", "PBEsol single point of a slab, in VASP, 14 runs (4 to 22 atoms): 103 to 1,221 s each on 16 vCPUs (AMD EPYC, Intel Xeon).", "PBEsol single point of a slab, in VASP, 6 runs (31 to 129 atoms): 456 to 14,973 s each on 32 vCPUs (AMD EPYC, Intel Xeon).", "RPBE single point of a slab, in VASP, 11 runs (4 to 22 atoms): 50 to 794 s each on 16 vCPUs (AMD EPYC, Intel Xeon).", "RPBE single point of a slab, in VASP (89 atoms): 5,596 s on 32 vCPUs (AMD EPYC).", "LDA single point of a slab, in VASP, 11 runs (4 to 22 atoms): 43 to 836 s each on 16 vCPUs (AMD EPYC, Intel Xeon).", "LDA single point of a slab, in VASP (89 atoms): 5,400 s on 32 vCPUs (Intel Xeon)."]}